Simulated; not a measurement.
{"formula": "Ag2SiF7", "space_group": "C2/c", "property": "orbital make-up of the electronic states", "method": {"name": "r²SCAN+rVV10, with Löwdin's projections of the states", "program": "our DFT code", "known_error": "In our tests on 61 crystals, our DFT code and VASP agreed within 0.05 eV on a centre and 1 point on a share nine times in ten, but another choice of orbitals often changes a share by 10 to 60% of itself, and typically moves a centre by 0.1 eV, or by 0.3 for an early metal's d and 0.7 for a metal's p."}, "notes": ["Our DFT code projects the states on free atoms' orbitals, made orthogonal by Löwdin's method, and our own script averages over energy, so counts and shares are approximate.", "A shell's centre is the mean energy of the middle 80% of its filled states, over all its element's atoms, and its marks are the means around their 10% and 90% points. Its count includes its share of the bonds, so a formally empty shell has one too.", "What a shell has below the lowest energy that is counted, as in the 2s bands of N, O and F, is left out, so its count can be short.", "Energies are from the valence-band top, and states are counted down to −12 eV. A shell may have gaps between its marks, so its centre is a mean and needn't be a level. Weight in a distant band can pull a mark far out, and the centre too.", "The shares of the highest filled and the lowest empty state are means over any states that are degenerate with them. Those within 0.3 eV can differ, since a flatter band nearby can outweigh that state.", "The rest of the states lies in shells that aren't named, such as most elements' outer s, or in no orbital, as between the atoms. Most metals' empty p shells aren't projected on, so their neighbours' counts and shares take in part of that weight.", "The remaining notes are on the crystal's structure and ground state.", "r²SCAN+rVV10 can choose the wrong magnetic order, or give one to a crystal that really has none."], "caution": "The crystal's structure or ground state is in some doubt; see the notes after the results.", "structure": {"cell": {"a": 11.412, "b": 7.179, "c": 7.616, "beta": 129.75}, "sites": [["Ag", "8f", 0.1943, 0.1586, 0.3079], ["Si", "4e", 0, 0.7374, 0.25], ["F", "4e", 0, 0.2461, 0.25], ["F", "8f", 0.1029, 0.086, 0.9497], ["F", "8f", 0.106, 0.4196, 0.956], ["F", "8f", 0.1215, 0.2493, 0.6954]], "relaxed_in": "r²SCAN+rVV10", "starting_structure": "a calculated one from the Alexandria database"}, "values": {"filled_shells": {"Ag 4d": {"electrons_per_atom": 9.6, "centre_eV": -1.75, "lower_mark_eV": -4.1, "upper_mark_eV": -0.5}, "Si 3p": {"electrons_per_atom": 0.6, "centre_eV": -5.58, "lower_mark_eV": -6.2, "upper_mark_eV": -3.3}, "F 2p": {"electrons_per_atom": 5.6, "centre_eV": -3.35, "lower_mark_eV": -5.9, "upper_mark_eV": -1.2}}, "shares_within_0.3_eV_of_the_valence_band_top_percent": {"Ag 4d": 60, "F 2p": 36, "the rest": 4}, "shares_within_0.3_eV_of_the_conduction_band_bottom_percent": {"Ag 4d": 67, "F 2p": 30, "the rest": 3}, "shares_of_the_highest_filled_state_percent": {"Ag 4d": 58, "F 2p": 36, "the rest": 6}, "shares_of_the_lowest_empty_state_percent": {"Ag 4d": 70, "F 2p": 26, "the rest": 3}}, "ground_state": {"method": "r²SCAN+rVV10", "program": "our DFT code", "energy_above_hull_meV_per_atom": 74, "magnetic_order": "antiferromagnetic"}, "notes_on_the_results": {"notes": ["The remaining notes are on the crystal's structure and ground state.", "The crystal's strongest bonds, judged by their lengths, formed layers before its relaxation, and now form a three-dimensional network.", "In r²SCAN+rVV10, a gap as narrow as this crystal's is often half the real one, or less."]}, "run_times": {"this_property": ["Our DFT code, r²SCAN+rVV10 single point with density of states (40 atoms, 4×4×4 k-mesh, 448-point k-mesh for the density of states, spin-polarised): 2.5 min on 16 vCPUs (AMD EPYC)."]}}